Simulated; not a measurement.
{"formula": "C10H11Cl2NO2", "space_group": "Pc", "property": "relaxed structure and formation energy", "method": {"name": "r²SCAN+rVV10", "program": "dft", "known_error": "On molecular and organic crystals with hydrogen in our tests, none with a Hubbard U, it put 14 formation energies 0.1 eV per atom below their measured enthalpies, and made volumes 5% too small, on average. Its competing phases and elements may have used any of our builds. Put on one zero, their energies agreed within 0.13 meV per atom in nine of ten, but about one magnetic run in fifty ended in another state."}, "notes": ["The hull is built from a list of measured and predicted phases of these elements, in the same method. Most of those were relaxed by a learned potential and then loosely by DFT, which in a few left the potential's cell as it was.", "The formation energy leaves out zero-point energy, which matters with so much hydrogen.", "The cohesive energy is relative to free atoms, and not to free molecules.", "An organic compound can lie far above the hull and still keep, since its bonds change only over high barriers.", "The groups are judged by their atoms' distances, and leave out bonds to metals.", "A label such as C1 counts that element's sites, in the structure's order.", "The formation energy is relative to graphite, H₂ molecules, O₂ molecules, N₂ molecules and Cl₂ molecules.", "Our list of phases has no other structure of this formula, so none was compared.", "In a crystal of molecules, the gap in r²SCAN+rVV10 was typically 35 to 45% narrower than by G₀W₀ in our tests."], "values": {"formation_energy_eV_per_atom": -0.147, "energy_above_hull_meV_per_atom": 353, "cohesive_energy_eV_per_atom": 4.6, "band_gap_eV": 2.43, "gap_is_direct": true, "least_direct_gap_eV": 2.43, "density_g_per_cm3": 1.59, "volume_Å3_per_atom": 9.95, "magnetic_order": "none", "covalent_groups_of_non_metals_per_formula_unit": {"C10H11Cl2NO2": 1}, "dimensions_of_bonding": 0, "is_polar": true, "nearest_neighbours_Å": {"C–H": 1.08, "O–N": 1.22, "C–C": 1.39, "C–Cl": 1.82}, "neighbours": {"C1, C2, C7 and C8": "3 C at 1.39 to 1.50 Å", "C3 and C4": "2 H at 1.08 to 1.09 Å (109 to 110° apart), 1 C at 1.49 Å and 1 Cl at 1.82 Å (C–C–Cl 111°)", "C5 and C6": "3 H at 1.09 Å and 1 C at 1.50 Å", "C9": "1 H at 1.08 Å and 2 C at 1.39 Å (C–C–C 123°)", "C10": "2 C at 1.39 and 1.40 Å and 1 N at 1.47 Å", "H1, H2, H3, H4, H5, H6, H7, H8, H9, H10 and H11": "1 C at 1.08 to 1.09 Å", "O1 and O2": "1 N at 1.22 to 1.23 Å", "N": "2 O at 1.22 and 1.23 Å (124° apart) and 1 C at 1.47 Å", "Cl1 and Cl2": "1 C at 1.82 Å"}, "lowest_mixture_of_other_formulas": [{"formula": "C", "share_of_atoms": 0.365}, {"formula": "NH4Cl", "space_group": "P-43m", "share_of_atoms": 0.231, "formation_energy_eV_per_atom": -0.706, "structure_is_from": "the Materials Project"}, {"formula": "(H3O)Cl·2H2O", "space_group": "Cc", "share_of_atoms": 0.211, "formation_energy_eV_per_atom": -1.036, "structure_is_from": "the Materials Project"}, {"formula": "CH4", "space_group": "I-43m", "share_of_atoms": 0.096, "formation_energy_eV_per_atom": -0.258, "structure_is_from": "the Materials Project"}, {"formula": "(H3O)Cl", "space_group": "R3m", "share_of_atoms": 0.096, "formation_energy_eV_per_atom": -0.969, "structure_is_from": "the Materials Project"}], "energy_above_that_mixture_meV_per_atom": 353}, "structure": {"cell": {"a": 8.458, "b": 4.174, "c": 15.308, "beta": 106.71}, "sites": [["C", "2a", 0, 0.0004, 0], ["C", "2a", 0.0081, 0.0725, 0.0906], ["C", "2a", 0.1254, 0.2042, 0.4753], ["C", "2a", 0.1461, 0.0458, 0.6685], ["C", "2a", 0.6046, 0.4156, 0.8652], ["C", "2a", 0.6055, 0.4455, 0.5532], ["C", "2a", 0.7412, 0.2974, 0.9444], ["C", "2a", 0.742, 0.3639, 0.0345], ["C", "2a", 0.8681, 0.1136, 0.9296], ["C", "2a", 0.875, 0.2462, 0.1037], ["H", "2a", 0.0665, 0.3832, 0.4248], ["H", "2a", 0.1262, 0.0091, 0.7346], ["H", "2a", 0.1731, 0.2973, 0.6618], ["H", "2a", 0.2126, 0.3194, 0.5329], ["H", "2a", 0.4834, 0.3538, 0.8723], ["H", "2a", 0.4967, 0.4033, 0.0457], ["H", "2a", 0.6071, 0.3233, 0.3598], ["H", "2a", 0.5686, 0.2519, 0.5037], ["H", "2a", 0.6149, 0.3154, 0.8014], ["H", "2a", 0.6384, 0.3403, 0.6211], ["H", "2a", 0.8642, 0.0548, 0.86], ["O", "2a", 0.7526, 0.1683, 0.2179], ["O", "2a", 0.9746, 0.4574, 0.2499], ["N", "2a", 0.8677, 0.2948, 0.1976], ["Cl", "2a", 0.2502, 0.0285, 0.9192], ["Cl", "2a", 0.3384, 0.1607, 0.1744]], "relaxed_in": "r²SCAN+rVV10", "before_relaxation": {"source": "a measured one from the Crystallography Open Database", "space_group": "Pc", "cell": {"a": 8.35, "b": 4.528, "c": 15.739, "beta": 107.99}, "sites": [["C", "2a", 0, 0.0224, 0], ["C", "2a", 0.0152, 0.0759, 0.0895], ["C", "2a", 0.1227, 0.1654, 0.4721], ["C", "2a", 0.1561, 0.0463, 0.6643], ["C", "2a", 0.6085, 0.4506, 0.8746], ["C", "2a", 0.624, 0.4373, 0.5629], ["C", "2a", 0.7462, 0.3238, 0.9507], ["C", "2a", 0.7549, 0.3762, 0.0402], ["C", "2a", 0.8675, 0.1477, 0.9337], ["C", "2a", 0.8874, 0.2496, 0.1046], ["H", "2a", 0.0611, 0.3104, 0.4289], ["H", "2a", 0.1268, 0.0366, 0.7193], ["H", "2a", 0.1734, 0.2521, 0.6524], ["H", "2a", 0.1932, 0.271, 0.5237], ["H", "2a", 0.5037, 0.3576, 0.8718], ["H", "2a", 0.5206, 0.4538, 0.0502], ["H", "2a", 0.6003, 0.3409, 0.3835], ["H", "2a", 0.6052, 0.2599, 0.5278], ["H", "2a", 0.633, 0.4166, 0.8197], ["H", "2a", 0.6628, 0.3869, 0.6252], ["H", "2a", 0.86, 0.1108, 0.8745], ["O", "2a", 0.7986, 0.14, 0.2258], ["O", "2a", 0.9836, 0.4686, 0.2436], ["N", "2a", 0.8924, 0.2895, 0.1982], ["Cl", "2a", 0.2527, 0.0463, 0.9241], ["Cl", "2a", 0.3472, 0.1556, 0.1778]]}}, "measured": ["Measured at 298 K: a = 8.350 Å, b = 4.528 Å, c = 15.739 Å and β = 107.99° (Chen et al., Acta Crystallographica E, 2006; COD 2211284). The relaxed volume is 8.6% smaller. In the measured cell, the relaxed fractional coordinates put the farthest atom 0.51 Å from its measured place. One N atom's 2 nearest O in the measured crystal lie at a mean of 1.20 Å, and in the relaxed one the same atoms lie at a mean of 1.22 Å. Either the calculation or the measurement may be at fault, since published coordinates are often much less sure than the cell."], "notes_on_the_results": {"notes": ["DFT reaches this structure both by itself and after a learned potential has taken the relaxation's first steps. No distortion of lower symmetry was looked for, except any that an order of spins or orbitals brings, so the crystal may be unstable against one.", "Its volume ends 9% smaller and its cell's b ends 8% shorter than in the measured structure from which it began. The calculation leaves out thermal and zero-point expansion.", "The strongest bonds, judged by their lengths, form separate C₁₀H₁₁O₂NCl₂ groups, and the shortest contact between those is H–O at 2.30 Å. Between atoms other than H it is C–O at 3.00 Å.", "No moments survive from a start with parallel spins.", "The band gap is direct, at the zone-boundary point k = (0, 0.5, 0). Here k is in the reciprocal axes of the conventional cell."]}, "run_times": {"relaxation_and_ground_state": ["The learned potential PET-MAD, first guess at the structure, which DFT may not use (52 atoms): 45 s on 4 vCPUs (AMD EPYC).", "r²SCAN+rVV10 single point, 2 runs (52 atoms, 18 k-points, spin-polarised): 13 to 17 s each on 16 vCPUs (AMD EPYC).", "r²SCAN+rVV10 relaxation, 5 runs (52 atoms): from 11 s (18 k-points, 2 steps) to 37 s (18 k-points, 14 steps) on 16 vCPUs (AMD EPYC), summing to 2.0 min.", "r²SCAN+rVV10 single point with band energies, 2 runs (52 atoms, 18 k-points): 10 s (bands at 5 k-points) and 20 s (bands at 55 k-points) on 16 vCPUs (AMD EPYC).", "Together these used 51 vCPU-minutes."]}}